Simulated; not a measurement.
{"formula": "Na3MoCl6", "space_group": "P-31c", "property": "phonon spectrum", "method": {"name": "harmonic phonons by finite displacements in r²SCAN+U+rVV10", "program": "The DFT code for the forces and phonopy 4.13 for the interpolation, with our own scripts for the force constants and sums", "known_error": "In our tests of r²SCAN on magnetic insulators, mostly with a U, the highest optical frequency at Γ, without any longitudinal shift, was typically 1% from the measured one and at worst 35% (17 crystals), and the entropy, which lacks the spins' part, up to 22% too low (4)."}, "notes": ["The force constants are from frozen waves at 4 distinct wavevectors, on a superlattice that is at least 13 Å across.", "The LO–TO splitting is from Born charges and ε∞ found by perturbation theory with PBEsol+U, on the crystal as relaxed in PBEsol+U, with a U of 4.38 eV on Mo, so the longitudinal modes and the highest frequency are less sure than the rest.", "The sums over the modes are given whether or not the crystal survives to each temperature, and leave out anharmonicity, thermal expansion and the spins' part.", "An instability between the calculated wavevectors could be missed, as could a weak one to a uniform strain.", "The Debye temperature is that of a Debye spectrum with the same mean frequency, and can lie far from the usual one, which rests on the sound waves.", "The dispersion's lines are in the reciprocal axes of the conventional cell, and run from Γ up to the wave that doubles the primitive cell. A point with * is interpolated, which is least sure for the lowest branches, and can make a real mode imaginary. At ζ = 0 the longitudinal modes have their shift for that direction.", "The remaining notes are on the crystal's structure and ground state.", "r²SCAN+U+rVV10 can choose the wrong magnetic order, or give one to a crystal that really has none."], "caution": "The crystal's structure or ground state is in some doubt; see the notes after the results.", "structure": {"cell": {"a": 6.79, "c": 12.215}, "sites": [["Na", "2a", 0, 0, 0.25], ["Na", "4f", "1/3", "2/3", 0.5377], ["Mo", "2c", "1/3", "2/3", 0.25], ["Cl", "12i", 0.0464, 0.3658, 0.1298]], "relaxed_in": "r²SCAN+U+rVV10 (U = 2.7 eV on Mo)", "starting_structure": "a measured one from the Crystallography Open Database"}, "values": {"has_imaginary_modes": false, "highest_frequency_cm-1": 325, "optical_frequencies_at_gamma_cm-1": [45, 48, 48, 64, 64, 69, 93, 93, 95, 104, 117, 117, 123, 123, 127, 128, 129, 129, 133, 133, 139, 140, 140, 141, 141, 143, 164, 165, 175, 175, 178, 179, 179, 183, 183, 186, 188, 188, 195, 202, 208, 208, 217, 217, 217, 255, 255, 257, 257, 286, 286, 287, 287, 290, 292, 294, 325], "frequencies_at_zone_boundary_cm-1": {"A": [28, 28, 28, 28, 43, 43, 75, 75, 81, 81, 81, 81, 112, 112, 119, 119, 119, 119, 133, 133, 133, 133, 138, 138, 140, 140, 140, 140, 162, 162, 167, 167, 176, 176, 176, 176, 185, 185, 185, 185, 199, 199, 213, 213, 213, 213, 216, 216, 256, 256, 256, 256, 286, 286, 286, 286, 291, 291, 325, 325], "M": [34, 38, 45, 45, 52, 56, 67, 76, 77, 83, 86, 87, 96, 100, 105, 108, 110, 118, 122, 125, 131, 132, 133, 139, 141, 141, 154, 155, 157, 160, 171, 174, 174, 174, 180, 184, 187, 188, 191, 191, 194, 197, 207, 208, 209, 210, 213, 216, 257, 257, 258, 259, 289, 292, 292, 294, 294, 299, 302, 311], "L": [37, 37, 43, 43, 60, 60, 66, 66, 74, 74, 94, 94, 100, 100, 106, 106, 115, 115, 120, 120, 131, 131, 135, 135, 145, 145, 151, 151, 162, 162, 168, 168, 177, 177, 181, 181, 186, 186, 192, 192, 194, 194, 208, 208, 212, 212, 213, 213, 256, 256, 260, 260, 291, 291, 292, 292, 294, 294, 308, 308]}, "dispersion_cm-1": {"(ζ, 0, 0)": {"ζ = 0": [0, 0, 0, 45, 48, 48, 64, 66, 69, 93, 93, 95, 104, 117, 117, 123, 123, 127, 128, 129, 131, 133, 133, 139, 140, 141, 141, 141, 143, 164, 165, 175, 175, 178, 179, 183, 183, 186, 188, 188, 189, 195, 202, 208, 217, 217, 217, 219, 255, 255, 257, 258, 286, 286, 287, 290, 292, 294, 321, 325], "ζ = 1/4*": [22, 28, 41, 47, 49, 56, 58, 68, 70, 89, 92, 94, 98, 107, 110, 116, 118, 119, 125, 126, 130, 133, 134, 139, 141, 142, 144, 148, 157, 164, 166, 169, 172, 177, 182, 183, 187, 187, 190, 191, 197, 199, 199, 206, 209, 214, 215, 220, 256, 256, 258, 258, 287, 291, 291, 292, 292, 294, 313, 317], "ζ = 1/2": [34, 38, 45, 45, 52, 56, 67, 76, 77, 83, 86, 87, 96, 100, 105, 108, 110, 118, 122, 125, 131, 132, 133, 139, 141, 141, 154, 155, 157, 160, 171, 174, 174, 174, 180, 184, 187, 188, 191, 191, 194, 197, 207, 208, 209, 210, 213, 216, 257, 257, 258, 259, 289, 292, 292, 294, 294, 299, 302, 311]}, "(ζ, ζ, 0)": {"ζ = 0": [0, 0, 0, 45, 48, 48, 64, 66, 69, 93, 93, 95, 104, 117, 117, 123, 123, 127, 128, 129, 131, 133, 133, 139, 140, 141, 141, 141, 143, 164, 165, 175, 175, 178, 179, 183, 183, 186, 188, 188, 189, 195, 202, 208, 217, 217, 217, 219, 255, 255, 257, 258, 286, 286, 287, 290, 292, 294, 321, 325], "ζ = 1/3*": [40, 40, 50, 51, 53, 53, 63, 78, 78, 78, 84, 84, 95, 96, 96, 108, 113, 113, 124, 131, 133, 133, 137, 137, 142, 142, 143, 155, 163, 169, 169, 176, 176, 178, 183, 183, 185, 185, 188, 188, 192, 192, 207, 207, 210, 212, 212, 219, 257, 257, 257, 258, 292, 292, 292, 295, 295, 301, 301, 305], "ζ = 1/2": [34, 38, 45, 45, 52, 56, 67, 76, 77, 83, 86, 87, 96, 100, 105, 108, 110, 118, 122, 125, 131, 132, 133, 139, 141, 141, 154, 155, 157, 160, 171, 174, 174, 174, 180, 184, 187, 188, 191, 191, 194, 197, 207, 208, 209, 210, 213, 216, 257, 257, 258, 259, 289, 292, 292, 294, 294, 299, 302, 311]}, "(0, 0, ζ)": {"ζ = 0": [0, 0, 0, 45, 48, 48, 64, 64, 75, 93, 93, 95, 104, 117, 117, 123, 123, 127, 128, 129, 129, 133, 133, 140, 140, 140, 141, 141, 143, 164, 165, 175, 175, 179, 179, 183, 183, 186, 188, 188, 190, 202, 208, 208, 216, 217, 217, 217, 255, 255, 257, 257, 286, 286, 287, 287, 290, 292, 322, 325], "ζ = 1/4*": [14, 14, 25, 41, 41, 46, 71, 71, 73, 87, 90, 90, 106, 117, 117, 119, 123, 123, 129, 129, 134, 135, 135, 140, 140, 140, 140, 140, 151, 164, 165, 175, 175, 178, 178, 178, 184, 184, 187, 187, 195, 201, 210, 210, 216, 216, 216, 217, 256, 256, 257, 257, 286, 286, 287, 287, 291, 292, 323, 325], "ζ = 1/2": [28, 28, 28, 28, 43, 43, 75, 75, 81, 81, 81, 81, 112, 112, 119, 119, 119, 119, 133, 133, 133, 133, 138, 138, 140, 140, 140, 140, 162, 162, 167, 167, 176, 176, 176, 176, 185, 185, 185, 185, 199, 199, 213, 213, 213, 213, 216, 216, 256, 256, 256, 256, 286, 286, 286, 286, 291, 291, 325, 325]}}, "density_of_states": {"bin_width_cm-1": 20, "percent_of_modes": [0, 4, 6, 6, 7, 8, 11, 8, 9, 13, 10, 0, 6, 1, 10, 3, 0]}, "mean_frequency_cm-1": 166, "mean_frequency_by_element_cm-1": {"Na": 158, "Mo": 181, "Cl": 167}, "debye_temperature_of_the_mean_frequency_K": 318, "widest_gap_cm-1": 34, "branch_groups": [{"branches": 48, "range_cm-1": [0, 221], "kinetic_energy_percent": {"Cl": 56, "Na": 37}}, {"branches": 4, "range_cm-1": [255, 262], "kinetic_energy_percent": {"Cl": 96}}, {"branches": 8, "range_cm-1": [286, 325], "kinetic_energy_percent": {"Cl": 66, "Mo": 31}}], "zero_point_energy_meV_per_atom": 30.8, "vibrational_free_energy_meV_per_atom": {"50 K": 30, "100 K": 26, "200 K": 6, "298 K": -25, "600 K": -163, "1000 K": -406}, "vibrational_entropy_J_per_K_mol_atoms": {"50 K": 4.3, "100 K": 12.4, "200 K": 25.7, "298 K": 34.8, "600 K": 51.6, "1000 K": 64.2}, "isochoric_heat_capacity_J_per_K_mol_atoms": {"50 K": 7.6, "100 K": 15.8, "200 K": 21.8, "298 K": 23.4, "600 K": 24.6, "1000 K": 24.8}, "isochoric_specific_heat_at_298_K_J_per_g_K": 0.62, "mean_on_site_force_constant_N_per_m": {"Na": 37, "Mo": 251, "Cl": 72}, "rms_displacement_along_one_axis_at_298_K_Å": {"Na": 0.162, "Mo": 0.126, "Cl": 0.159}, "rms_displacement_along_one_axis_at_0_K_Å": {"Na": 0.074, "Mo": 0.043, "Cl": 0.064}, "rms_displacement_by_axis_at_298_K_Å": {"Na": {"c": 0.167, "perpendicular to c": 0.159}, "Mo": {"c": 0.128, "perpendicular to c": 0.125}, "Cl": {"c": 0.159, "perpendicular to c": 0.159}}}, "ground_state": {"method": "r²SCAN+U+rVV10", "program": "dft", "energy_above_hull_meV_per_atom": 0, "magnetic_order": "ferromagnetic", "kind_of_order_is_decided_in_this_method": false}, "notes_on_the_results": {"notes": ["The optical frequencies at Γ are without the shift of the longitudinal modes, which takes none above the highest.", "The zone's boundary is listed only where a wave doubles the cell. The softest mode there has 58% of its kinetic energy on Cl, 26% on Mo and 16% on Na, and moves the atoms mostly perpendicular to c.", "The forces are those of its calculated ferromagnetic order at 0 K.", "The remaining notes are on the crystal's structure and ground state.", "The magnetic order is undecided, since the lowest states are too close to rank with confidence.", "The gap depends on the order: in r²SCAN+U+rVV10 and on the same k-points, another state, with opposed spins and no net moment, has a gap that is 0.19 eV wider.", "The gap in r²SCAN+U+rVV10 may be too narrow, but a U on Mo or W can also open a gap in a crystal that is really a metal."]}, "run_times": {"this_property": ["r²SCAN+U+rVV10 single point (20 atoms, 24 k-points, spin-polarised): 29 s on 4 vCPUs (AMD EPYC).", "r²SCAN+U+rVV10 single point, 48 runs (spin-polarised): from 14 s (20 atoms, 24 k-points) to 60 s (40 atoms, 12 k-points) on 16 vCPUs, summing to 24 min.", "PBEsol+U single point, 2 runs (20 atoms, spin-polarised): 15 s (32 k-points) and 19 s (75 k-points) on 4 vCPUs (AMD EPYC).", "PBEsol+U relaxation (20 atoms, 32 k-points, spin-polarised, 6 steps): 15 s on 16 vCPUs (Intel Xeon).", "PBEsol+U single point with band energies, 3 runs (20 atoms, 75 k-points, spin-polarised): from 12 s (bands at 28 k-points) to 14 s (bands at 21 k-points) on 16 vCPUs (AMD EPYC), summing to 39 s.", "PBEsol+U DFPT permittivity and Born charges with their ground state (20 atoms, 32 k-points, further k-points of its own for the field's response, spin-polarised): 40 s on 16 vCPUs (AMD EPYC).", "phonopy, phonon spectrum and thermal properties from given force constants (20 atoms): 4 s on 4 vCPUs (AMD EPYC).", "phonopy, phonon density of states from given force constants (20 atoms): 2 s on 4 vCPUs (AMD EPYC).", "phonopy, phonon dispersion from given force constants (20 atoms): 2 s on 4 vCPUs (AMD EPYC).", "Together these used 6.9 vCPU-hours."]}}